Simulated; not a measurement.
{"guest": "C", "face": "NbSi₂(10-12)", "about": "C in place of Nb, from the face inwards. That bears on whether it gathers at the face of a growing film of NbSi2, or is buried in it. The face was cut from the crystal with a = 4.81, c = 6.61 Å, with Si outermost.", "method": "Plane-wave PAW DFT in VASP 6.6.1, with its usual datasets at 450 eV. rev-vdW-DF2 made the structures, from the proposals of the learned potential PET-MAD. RPBE, BEEF-vdW and r²SCAN+rVV10 are single points on those, with all lengths scaled to each one's own lattice. The face is an ideal one, in a small cell with no other defect, and energies are electronic unless they say otherwise. The slab is Nb24Si52, 10.2 Å thick with its lowest 24 atoms held, in a cell of 1.02 nm² by 23.9 Å. Its k-mesh is 2×2 shifted for structures and 4×3 shifted for energies, which are extrapolated from a Gaussian smearing of 0.2 eV, and have a dipole correction. The slab's runs have no spin, and each state was tested for a magnet from one start in rev-vdW-DF2. As the clean slab relaxed, an atom moved by 0.39 Å from the ideal cut. Against rev-vdW-DF2's, lengths are +0.5% in RPBE, +0.0% in BEEF-vdW, -0.4% in r²SCAN+rVV10. The guest is counted from CH4 less 2 H2, in the gas, and the atom that it replaces from solid Nb, which needn't be in equilibrium with this compound.", "search": "One Nb atom was replaced in each of 4 of its planes. At each site, PET-MAD relaxed 32 starts up to 1.5 Å off the site, and DFT the lowest one or two that stayed within 2.4 Å of it and left the other atoms on theirs. Any structure in which whole planes of the film had slid was set aside, even if lower, since these values are for the unfaulted film. The guest may be lower between the atoms, on top of the face, or where a neighbour has filled the site, none of which is sought here, and nor is any barrier.", "known_errors": ["Our check against measurements, mostly quoted ones, had only lone atoms in pure metals, with no halogen and only two on a lattice site. It added the interstitials' zero-point energies. For the deepest H's energy against the enthalpy of solution in the bulk, in 14 cases (H), rev-vdW-DF2 was off by a mean 0.11 eV (24% of their mean size), and by 21% in the changes between them, which met our mark. The first figure is 42% in RPBE, 52% in BEEF-vdW and 23% in r²SCAN+rVV10. For the face's state against the deepest, beside the enthalpy of segregation, in 15 cases (C, S, Si and H), rev-vdW-DF2 was off by a mean 0.29 eV (23% of their mean size), and by 56% in the changes between them, which missed our mark. The first figure is 25% in RPBE, 25% in BEEF-vdW and 30% in r²SCAN+rVV10. Those on a lattice site were off by 0.70 eV (50%) and 0.75 eV (79%), against measurements that we had marked beforehand as weak.", "In random samples, the differences between a case's states and tops moved by a mean 0.01 eV (1% of their mean size) and at most 0.10 eV, in 174 cases, with two more k-points each way in rev-vdW-DF2. Lone atoms' formation energies then moved by a mean 0.01 eV (1% of their mean size) and at most 0.14 eV, in 171 cases. The Bader charges' grid wasn't tested.", "Our DFT code, a second code with its own datasets, differed on the energies between states and tops by a mean 0.02 eV (1% of their mean size) and at most 0.14 eV, in 122 cases, and in r²SCAN+rVV10 by a mean 0.02 eV (1% of their mean size) and at most 0.15 eV, in 122 cases. It didn't repeat the formation energies.", "On lattice sites, a larger slab moved those differences in rev-vdW-DF2 by a mean 0.11 eV (13% of their mean size) and at most 0.53 eV, in 18 cases, and the formation energies by a mean 0.09 eV (5% of their mean size) and at most 0.59 eV, in 20 cases.", "Between the atoms, a larger slab moved those differences in rev-vdW-DF2 by a mean 0.08 eV (4% of their mean size) and at most 0.37 eV, in 9 cases, and the formation energies by a mean 0.05 eV (4% of their mean size) and at most 0.20 eV, in 9 cases.", "With three times the starts, on the same potential, 1 of 119 states and 1 of 15 tops were new or over 0.05 eV lower."], "sites": [{"site_under_the_outermost_atoms_Å": 0.7, "outcome": "No minimum was found with the guest on that site. DFT's starts ended 3 with one of the film's atoms moved by over 1.5 Å and 1 with the guest over 2.4 Å from the site."}, {"site_under_the_outermost_atoms_Å": 1.2, "the_guest_lies": "beside or over the vacancy, rather than in it", "formation_energy_eV": {"rev-vdW-DF2": 5.67, "RPBE": 6.06, "BEEF-vdW": 5.85, "r²SCAN+rVV10": 6.29, "range": "0.62 eV, 10% of their mean size", "signs": "agree"}, "energy_over_that_at_4.1_Å_eV": {"rev-vdW-DF2": -1.13, "RPBE": -1.11, "BEEF-vdW": -1.25, "r²SCAN+rVV10": -1.12, "range": "0.14 eV, 12% of their mean size", "signs": "agree"}, "in_rev-vdW-DF2": {"move_off_the_site_Å": 1.5, "height_over_the_clean_face's_outermost_atoms_Å": -1.12, "nearest_neighbours_Å": {"Si": [1.96, 1.99, 2.04], "Nb": [2.06]}, "bader_charge_e": -1.89, "largest_move_of_a_film_atom_Å": 0.85, "it_and_its_neighbours_Å": "C 0.00 0.00 -1.12; Si -1.80 -0.45 -1.74; Si -0.96 1.07 0.25; Si 0.24 0.81 -2.97; Nb 1.44 1.43 -0.75"}}, {"site_under_the_outermost_atoms_Å": 3.3, "the_guest_lies": "beside or over the vacancy, rather than in it", "formation_energy_eV": {"rev-vdW-DF2": 5.54, "RPBE": 5.95, "BEEF-vdW": 5.75, "r²SCAN+rVV10": 6.02, "range": "0.48 eV, 8% of their mean size", "signs": "agree"}, "energy_over_that_at_4.1_Å_eV": {"rev-vdW-DF2": -1.26, "RPBE": -1.22, "BEEF-vdW": -1.35, "r²SCAN+rVV10": -1.4, "range": "0.18 eV, 14% of their mean size", "signs": "agree"}, "in_rev-vdW-DF2": {"move_off_the_site_Å": 1.26, "height_over_the_clean_face's_outermost_atoms_Å": -3.29, "nearest_neighbours_Å": {"Si": [1.9, 1.98, 2.04, 2.05]}, "bader_charge_e": -2.19, "largest_move_of_a_film_atom_Å": 1.34, "it_and_its_neighbours_Å": "C 0.00 0.00 -3.29; Si 1.30 0.30 -1.94; Si -1.49 -0.93 -2.37; Si -1.23 1.39 -4.14; Si 0.17 -0.45 -5.29"}}, {"site_under_the_outermost_atoms_Å": 4.1, "the_guest_lies": "beside or over the vacancy, rather than in it", "formation_energy_eV": {"rev-vdW-DF2": 6.8, "RPBE": 7.17, "BEEF-vdW": 7.1, "r²SCAN+rVV10": 7.41, "range": "0.61 eV, 9% of their mean size", "signs": "agree"}, "in_rev-vdW-DF2": {"move_off_the_site_Å": 1.55, "height_over_the_clean_face's_outermost_atoms_Å": -2.93, "nearest_neighbours_Å": {"Si": [1.84, 1.85], "Nb": [2.12]}, "bader_charge_e": -1.92, "largest_move_of_a_film_atom_Å": 0.34, "it_and_its_neighbours_Å": "C 0.00 0.00 -2.93; Si 1.31 1.30 -2.83; Si -1.33 -0.08 -1.65; Nb 1.08 -1.04 -1.43"}}], "doubts": ["Some of these results are doubtful; see the notes after them."], "notes_on_the_results": {"doubts": ["The state at 1.2 Å isn't the lowest that was found. A structure with the guest over 2.4 Å from the site lies 1.57 eV lower, in rev-vdW-DF2 on the structures' mesh, and such structures weren't sought for themselves.", "The state at 3.3 Å has one of the film's atoms 1.3 Å off its site, so its energy includes that rearrangement."]}, "run_times": ["rev-vdW-DF2 single points on a crystal at several volumes in VASP, 2 runs (1 to 9 atoms): 382 to 774 s each on 16 vCPUs (AMD EPYC).", "RPBE single points on a crystal at several volumes in VASP, 2 runs (1 to 9 atoms): 25 to 153 s each on 16 vCPUs (AMD EPYC, Intel Xeon).", "BEEF-vdW single points on a crystal at several volumes in VASP, 2 runs (1 to 9 atoms): 380 to 795 s each on 16 vCPUs (AMD EPYC).", "r²SCAN+rVV10 single points on a crystal at several volumes in VASP, 2 runs (1 to 9 atoms): 96 to 637 s each on 16 vCPUs (AMD EPYC).", "a search with the learned potential PET-MAD, 5 runs (76 atoms): 61 to 141 s each on 16 vCPUs (AMD EPYC).", "rev-vdW-DF2 relaxation of a slab in VASP, with the learned potential PET-MAD choosing the steps, 15 runs (76 atoms): 355 to 2,487 s each on 16 vCPUs (AMD EPYC, Intel Xeon).", "rev-vdW-DF2 single point on a slab in VASP, with Bader's charges by critic2, 4 runs (76 atoms): 550 to 883 s each on 16 vCPUs (AMD EPYC, Intel Xeon).", "RPBE, BEEF-vdW and r²SCAN+rVV10 single points on a slab in VASP, 4 runs (76 atoms): 2,686 to 5,394 s each on 16 vCPUs (AMD EPYC, Intel Xeon).", "rev-vdW-DF2 test for spin in VASP, 4 runs (76 atoms): 655 to 1,196 s each on 16 vCPUs (AMD EPYC, Intel Xeon).", "rev-vdW-DF2 relaxation of a molecule, and its single points in four functionals, in VASP, 2 runs (2 to 5 atoms): 132 to 153 s each on 16 vCPUs (AMD EPYC)."]}